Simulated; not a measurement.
{"formula": "Cu6AuZn12", "space_group": "R-3", "property": "optical response and colour of a metal", "method": {"name": "r²SCAN", "program": "dft", "known_error": "In our tests on 21 metals, its reflectance near 633 nm missed the measured one by 4 percentage points in the median, but by 19 to 28 in copper, TiN and AuAl₂, and in an earlier test by 38 in VN."}, "notes": ["The spectrum is that of independent particles, without local fields or spin–orbit coupling. The free electrons' damping isn't calculated, but taken as 0.1 eV. The transitions between bands are smeared by 0.1 eV, and their lifetimes, which would smooth peaks and dips, are left out.", "A reflectance is a flat surface's at normal incidence, and the colour is that of its mirror reflection in daylight. They and ε are means over polarisations. The film is free-standing and has that mean ε, and the sunlight is AM1.5G. The sphere is far smaller than the wavelength, and a value for a range is a mean over photon energy.", "r²SCAN puts the filled d bands of Cu too high, so any transitions from them begin too low, in a true metal by some tenths of an eV.", "The lowest plasmon is taken as the first energy at which ε₁ rises through zero with an ε₂ under 2, or under 5 if that zero is sharp. The strongest peak of energy loss can lie far higher. Over 8 eV ε₁ often grazes zero, so the plasmon can be many eV wide, and another zero could have counted. Its energy hasn't been tested against measurement."], "structure": {"cell": {"a": 11.554, "c": 6.484}, "sites": [["Cu", "18f", 0.0337, 0.2787, 0.3289], ["Au", "3a", 0, 0, 0], ["Zn", "18f", 0.0132, 0.1435, 0.6601], ["Zn", "18f", 0.0633, 0.5597, 0.6713]], "relaxed_in": "r²SCAN", "starting_structure": "a calculated one from the Alexandria database"}, "values": {"unscreened_plasma_energy_of_free_electrons_eV": 8.48, "least_unscreened_plasma_energy_over_polarisations_eV": 8.33, "polarisation_of_plasmon_and_onset": "none, as they are those of the mean ε", "lowest_plasmon_eV": 12.34, "interband_onset_eV": null, "reflectance_percent": {"450 nm": 70, "550 nm": 71, "633 nm": 72, "650 nm": 72}, "permittivity_at_633_nm": {"ε1": -17, "ε2": 20}, "interband_ε2": {"0.5 eV": 60, "0.75 eV": 15, "1 eV": 7.5, "1.25 eV": 6.2, "1.5 eV": 14, "2 eV": 18, "3 eV": 10, "5 eV": 5.5}, "plasmonic_quality_−ε1/ε2_at_633_nm": 0.85, "colour_CIELAB": {"L*": 87, "a*": 1, "b*": 1, "C*": 1}, "sunlight_absorbed_by_an_opaque_piece_percent": 21, "daylight_through_a_10_nm_film_percent": 21, "width_of_hyperbolic_range_eV": 0.0, "absorption_of_a_small_sphere_in_water_um2_per_um3": {"400 to 700 nm": 13, "700 to 1350 nm": 2.8}, "mean_interband_ε2_from_800_to_2500_nm": 15}, "ground_state": {"method": "r²SCAN", "program": "dft", "energy_above_hull_meV_per_atom": 49, "magnetic_order": "none"}, "notes_on_the_results": {"notes": ["The free electrons' plasma energy is 8.48 eV (8.3 across c and 8.8 along c). With the transitions between bands, the lowest plasmon lies at 12.34 eV, where the mean ε₁ rises through zero and ε₂, with the free electrons' part, is 1.2.", "Up to 8 eV, the mean ε₂ of the transitions between bands has local peaks of 20 at 1.8 eV and 7.3 at 4.5 eV. It is already over 1 at 0.3 eV, the lowest energy that is looked at, so no onset is given. A clear window, in which it stays under 1 just above the plasmon, is looked for only where the plasmon lies under 5 eV.", "The absorption of a small sphere of it in water has no strong, clear peak between 0.5 and 5 eV, but rises to 93 μm² per μm³ by 5 eV. The sphere's plasmon needs ε₁ near −3.5 and a small ε₂."]}, "run_times": {"this_property": ["r²SCAN single point with independent-particle optics (19 atoms, 256 k-points, 221 bands, k·p interpolation between the k-points): 91 s on 16 vCPUs (Intel Xeon)."]}}